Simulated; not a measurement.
{"formula": "Zn2InGaO5", "space_group": "P6_3/mmc", "property": "relaxed structure and formation energy", "method": {"name": "r²SCAN", "program": "dft", "known_error": "On oxides and halides in our tests, it missed measured formation enthalpies by 0.07 eV per atom and volumes by 1% on average. Its competing phases and elements may have used any of our builds. Put on one zero, their energies agreed within 0.13 meV per atom in nine of ten, but about one magnetic run in fifty ended in another state."}, "notes": ["A learned potential took the relaxation's first steps, and DFT finished it. No distortion of lower symmetry was looked for, except any that an order of spins or orbitals brings, so the crystal may be unstable against one.", "The hull is built from a list of measured and predicted phases of these elements, in the same method. Most of those were relaxed by a learned potential and then loosely by DFT, which in a few left the potential's cell as it was.", "A label such as O1 counts that element's sites, in the structure's order.", "The formation energy is relative to hcp Zn, tetragonal In, α-Ga and O₂ molecules.", "Our list of phases has no other structure of this formula, so none was compared.", "The relaxed crystal is itself among the listed phases, one from the Materials Project.", "The gap of an oxide of Zn, Cd, In or tetravalent Sn in r²SCAN is often half the real one."], "values": {"formation_energy_eV_per_atom": -1.827, "energy_above_hull_meV_per_atom": 16, "cohesive_energy_eV_per_atom": 4.31, "band_gap_eV": 1.82, "gap_is_direct": true, "least_direct_gap_eV": 1.82, "density_g_per_cm3": 6.22, "volume_Å3_per_atom": 11.72, "magnetic_order": "none", "dimensions_of_bonding": 3, "is_polar": false, "nearest_neighbours_Å": {"Ga–O": 1.91, "Zn–O": 1.96, "In–O": 2.19}, "neighbours": {"Zn": "5 O (1 at 1.96, 3 at 2.00 and 1 at 2.56 Å)", "In": "6 O at 2.19 Å [InO₆ octahedron, angles 82 to 98°]", "Ga": "5 O (3 at 1.91 and 2 at 1.96 Å) [GaO₅ trigonal bipyramid]", "O1": "3 Ga at 1.91 Å and 2 Zn at 2.56 Å", "O2": "1 Ga at 1.96 Å and 3 Zn at 2.00 Å", "O3": "1 Zn at 1.96 Å and 3 In at 2.19 Å"}, "shortest_distances_of_other_pairs_Å": {"Zn–Ga": 3.19, "Zn–Zn": 3.3, "In–In": 3.3, "Ga–Ga": 3.3, "Zn–In": 3.58}, "lowest_mixture_of_other_formulas": [{"formula": "ZnGa2O4", "space_group": "Fd-3m", "share_of_atoms": 0.389, "formation_energy_eV_per_atom": -2.012, "structure_is_from": "the Materials Project"}, {"formula": "ZnO", "space_group": "P6_3mc", "share_of_atoms": 0.333, "formation_energy_eV_per_atom": -1.636, "structure_is_from": "the Materials Project"}, {"formula": "In2O3", "space_group": "Ia-3", "share_of_atoms": 0.278, "formation_energy_eV_per_atom": -1.851, "structure_is_from": "the Materials Project"}], "energy_above_that_mixture_meV_per_atom": 16}, "measured": ["Measured: band gap 3.23 eV (powder, optical gap).", "Measured: band gap 3.16 eV (powder, diffuse reflectance)."], "structure": {"cell": {"a": 3.3, "c": 22.372}, "sites": [["Zn", "4f", "1/3", "2/3", 0.1357], ["In", "2a", 0, 0, 0], ["Ga", "2b", 0, 0, 0.25], ["O", "2c", "1/3", "2/3", 0.25], ["O", "4e", 0, 0, 0.1623], ["O", "4f", "1/3", "2/3", 0.0482]], "relaxed_in": "r²SCAN", "before_relaxation": {"source": "a calculated one from the Materials Project", "space_group": "P6_3/mmc", "cell": {"a": 3.346, "c": 22.745}, "sites": [["Zn", "4f", "1/3", "2/3", 0.1354], ["In", "2a", 0, 0, 0], ["Ga", "2b", 0, 0, 0.25], ["O", "2c", "1/3", "2/3", 0.25], ["O", "4e", 0, 0, 0.1622], ["O", "4f", "1/3", "2/3", 0.0481]]}}, "notes_on_the_results": {"notes": ["Through its 5 O, Zn shares edges with 3 Ga, and corners with 7 Zn (Zn–O–Zn 112 to 180°) and 3 In. Through its 6 O, In shares edges with 6 In, and corners with 6 Zn. Through its 5 O, Ga shares edges with 6 Zn, and corners with 6 Ga (Ga–O–Ga 120°).", "No moments survive from a start with parallel spins.", "The band gap is direct, at Γ."]}, "run_times": {"relaxation_and_ground_state": ["r²SCAN single point, 2 runs (18 atoms): 6 s (49 k-points, spin-polarised) and 10 s (242 k-points) on 4 vCPUs.", "r²SCAN relaxation (18 atoms, 49 k-points, 5 steps): 14 s on 4 vCPUs (Intel Xeon Platinum 8488C).", "r²SCAN single point with band energies, 2 runs (18 atoms, 49 k-points): 5 s (bands at 3 k-points) and 10 s (bands at 46 k-points) on 4 vCPUs.", "Together these used 3.0 vCPU-minutes."]}}